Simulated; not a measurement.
{"formula": "K2GaNpCl6", "space_group": "R3", "property": "Bader charges", "method": {"name": "r²SCAN+U (U = 1 eV on Np), with Bader's analysis of the density", "program": "our DFT code", "known_error": "In our tests on over 100 crystals, our DFT code's and VASP's mean charges of an element differed by 0.01 e in the median, and by about 0.3 e at most, in perchlorates, where our DFT code's match a calculation with all the electrons."}, "notes": ["A Bader charge is not an oxidation state: in a salt it's usually smaller, and in an alloy it also counts how the atoms share the space.", "Our own script averages the atoms' charges, and gives any maximum of the density on a bond between two like atoms of a non-metal or metalloid to those atoms.", "The values leave out spin–orbit coupling.", "The remaining notes are on the crystal's structure and ground state.", "The ground state's moments on neptunium are the spins alone, without the orbital moments that spin–orbit coupling brings. The real moments on neptunium, and their order, may be quite different, or they may vanish.", "r²SCAN+U can choose the wrong magnetic order, or give one to a crystal that really has none."], "caution": "The crystal's structure or ground state is in some doubt; see the notes after the results.", "structure": {"cell": {"a": 7.636, "c": 19.636}, "sites": [["K", "3a", 0, 0, 0], ["K", "3a", 0, 0, 0.4925], ["Ga", "3a", 0, 0, 0.2121], ["Np", "3a", 0, 0, 0.7045], ["Cl", "9b", 0.0027, 0.3935, 0.4446], ["Cl", "9b", 0.0695, 0.6986, 0.2816]], "relaxed_in": "r²SCAN+U (U = 1 eV on Np)", "starting_structure": "a calculated one from the Alexandria database"}, "values": {"mean_charges_e": {"K": 0.88, "Ga": 0.77, "Np": 2.1, "Cl": -0.77}, "mean_basin_volumes_Å3": {"K": 22.0, "Ga": 24.6, "Np": 21.3, "Cl": 36.9}}, "ground_state": {"method": "r²SCAN+U", "program": "our DFT code", "energy_above_hull_meV_per_atom": 104, "magnetic_order": "ferromagnetic", "kind_of_order_is_decided_in_this_method": false}, "notes_on_the_results": {"notes": ["The basins leave out 6% of the cell, where the density is under 0.001 electrons per bohr³.", "The remaining notes are on the crystal's structure and ground state.", "The magnetic order is undecided, since the lowest states are too close to rank with confidence. The spins lie 7.6 Å or more apart and hardly couple, so they would be paramagnetic at all but the lowest temperatures.", "The gap depends on the order: in r²SCAN+U and on the same k-points, another state, with opposed spins and no net moment, has a gap that is 0.07 eV wider."]}, "run_times": {"this_property": ["Our DFT code, r²SCAN+U single point with Bader charges (10 atoms, 128 k-points, spin-polarised): 24 s on 16 vCPUs (Intel Xeon)."]}}